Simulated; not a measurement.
{"formula": "CuInSeS", "space_group": "Cc", "property": "point defect", "of": {"defect": "Se vacancy"}, "method": {"name": "r²SCAN supercell at one k-point, searched from several starting structures in PBEsol, corrected for its size, and set against HSE06's band edges", "program": "VASP 6.6.1, with our DFT code for the band edges and the permittivity, and pydefect 0.10.1 for the correction", "known_error": "Seven anion vacancies' levels were 0.6 eV from measured ones on average; formation energies were 0.5 eV off for Schottky and Frenkel pairs, nearly all in halides, and a like calculation of neutral oxygen vacancies was 0.8 eV off."}, "notes": ["Charges from +2 to −2 were calculated, in a supercell of 48 atoms whose images lie 10.6 Å apart. There, at one mean-value k-point, away from Γ, VASP relaxed 13 defect structures with PBEsol, and then, with r²SCAN, the best at each charge that the defect held. A relaxation stops, often at its first step in the second functional, once it is predicted to gain under 4 meV more in the first or 8 meV in the second, and that gain is counted. One that runs out of steps may have up to 50 meV left. The size correction (after Kumagai and Oba) uses a static permittivity of 11.5 to 12.0 by axis, from our DFT code's perturbation theory with r²SCAN. That functional gives this crystal a direct gap of only 0.25 eV, so the permittivity is a rough one, from a coarse k-mesh that avoids the points of high symmetry.", "The remaining notes are on the crystal's structure and ground state.", "r²SCAN puts Cu's and Ag's filled d levels too high, so such a compound's gap is typically 0.6 to 1.1 eV too narrow, and can close."], "caution": "Some of these results are doubtful; see the notes after them.", "structure": {"cell": {"a": 8.006, "b": 8.007, "c": 6.958, "beta": 125.06}, "sites": [["Cu", "4a", 0, 0.1088, 0], ["In", "4a", 0.0193, 0.3709, 0.4992], ["Se", "4a", 0.3713, 0.1419, 0.2489], ["S", "4a", 0.401, 0.3873, 0.7497]], "relaxed_in": "r²SCAN", "starting_structure": "a calculated one from the Open Quantum Materials Database"}, "values": {"host_band_gap_eV": 1.0, "stable_charges": [0], "transition_levels": [], "formation_energy_with_fermi_level_at_valence_band_top_eV": {"0": 1.26, "-1": 2.78}, "formation_energy_with_fermi_level_in_mid_gap_eV": 1.26, "growth_for_these_energies": {"favours_the_defect": "most", "chemical_potentials_from_elements_at_0_K_eV": {"Se": -0.87}, "in_equilibrium_with": ["elemental Cu", "solid CuInSe₂ from the Materials Project", "solid InSe from the Materials Project"]}, "opposite_growth": {"chemical_potentials_from_elements_at_0_K_eV": {"Se": 0.0}, "in_equilibrium_with": ["elemental Se"], "adds_to_formation_energy_eV": 0.87}}, "ground_state": {"method": "r²SCAN", "program": "our DFT code", "energy_above_hull_meV_per_atom": 2, "magnetic_order": "none"}, "notes_on_the_results": {"notes": ["Aligned by the mean electrostatic potential, HSE06's valence-band top lies 0.63 eV below r²SCAN's, and its conduction-band bottom 0.11 eV above r²SCAN's, whose gap is 0.26 eV with the supercell's settings. Unless it is said below, a deep level stays put while those edges move, so its depth changes by that edge's shift.", "The defect is neutral at every Fermi level, with no level in the gap.", "At a charge of 0, its 2 nearest Cu (at first 2.45 Å away) move about 0.5 Å outwards, and its 2 nearest In (at first 2.60 Å away) move about 0.45 Å inwards.", "These energies put the crystal 2 meV per atom above its competing phases of other formulas, which is within the functional's error, so it is taken as level with them, which narrows the chemical potentials' range or fixes them.", "With the Fermi level at the valence-band top, the formation energy is 4.49 eV at a charge of −2. By these runs that charge is never stable, and in a larger cell the defect may not keep it."]}, "run_times": {"this_property": ["Our DFT code, r²SCAN single point (8 atoms, 60 k-points): 11 s on 4 vCPUs (AMD EPYC).", "Our DFT code, HSE06 single point with band energies (8 atoms, 75 k-points, bands at 1 k-point): 77 s on 16 vCPUs (AMD EPYC).", "Our DFT code, r²SCAN single point with band energies (8 atoms, 5×5×5 k-mesh, bands at 4 k-points): 16 s on 4 vCPUs (AMD EPYC).", "Our DFT code, r²SCAN DFPT permittivity and Born charges with their ground state (8 atoms, 48 k-points): 2.9 min on 16 vCPUs (AMD EPYC).", "Our DFT code, r²SCAN DFPT Γ-point phonons with their ground state (8 atoms, 48 k-points): 13 min on 16 vCPUs (AMD EPYC).", "pydefect, finite-size charge corrections, 11 runs: 2 to 3 s each on 4 vCPUs, summing to 25 s.", "Its runs, timed or not, include those on the perfect crystal, and any on an element, but not those behind its hull of competing phases."]}}